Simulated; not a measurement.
{"formula": "Pd2Pt8Ge", "space_group": "C2/m", "property": "electric field gradients and quadrupole couplings", "method": {"name": "r²SCAN", "program": "our DFT code", "known_error": "These runs use's own PAW data, which differ from the ground state's."}, "notes": ["The gradients are for atoms at rest. Vzz is the tensor's principal value of largest size. A coupling is the size of eQVzz/h, for the isotope's tabulated quadrupole moment Q (Stone, IAEA, INDC(NDS)-0833, 2021). A site's number counts its element's sites in the structure's order.", "Spin–orbit coupling is left out, which can move the gradients at and beside Pt. In our tests it moved some heavy elements' by next to nothing, and Bi's in Bi₂Se₃ by over half."], "caution": "Some of these results are doubtful; see the notes after them.", "values": {"sites": {"Pd": {"Vzz_1e21_V_per_m2": 2.0, "asymmetry": 0.18, "isotope": "105Pd", "quadrupole_coupling_size_MHz": 31.9, "highest_NQR_line_MHz": 9.5}, "Pt1": {"Vzz_1e21_V_per_m2": 3.87, "asymmetry": 0.0, "Vzz_axis": "along its bonds to Ge and Pt"}, "Pt2": {"Vzz_1e21_V_per_m2": 3.73, "asymmetry": 0.25, "Vzz_axis": "towards a neighbouring Ge"}, "Pt3": {"Vzz_1e21_V_per_m2": -5.94, "asymmetry": 0.08, "Vzz_axis": "at 40° to its shortest bond (to Pt)"}, "Pt4": {"Vzz_1e21_V_per_m2": -5.62, "asymmetry": 0.27, "Vzz_axis": "at 47° to its shortest bond (to Pt)"}, "Ge": {"Vzz_1e21_V_per_m2": -3.99, "asymmetry": 0.88, "isotope": "73Ge", "quadrupole_coupling_size_MHz": 18.9, "highest_NQR_line_MHz": 2.94}}}, "structure": {"cell": {"a": 14.064, "b": 3.991, "c": 6.17, "beta": 105.58}, "sites": [["Pd", "4i", 0.2761, 0, 0.3678], ["Pt", "4i", 0.089, 0, 0.4327], ["Pt", "4i", 0.1785, 0, 0.9091], ["Pt", "4i", 0.3654, 0, 0.827], ["Pt", "4i", 0.4545, 0, 0.2769], ["Ge", "2a", 0, 0, 0]], "relaxed_in": "r²SCAN", "starting_structure": "a calculated one from the Alexandria database"}, "ground_state": {"method": "r²SCAN", "program": "our DFT code", "energy_above_hull_meV_per_atom": 58, "magnetic_order": "none"}, "notes_on_the_results": {"notes": ["By Löwdin's projections in our DFT code, Pt1's d orbitals hold 8.99 electrons, and dxy + dx²−y² − (dxz + dyz)/2 − dz² is −0.01, with z along the axis of Vzz; Pt3's d orbitals hold 8.96 electrons, and dxy + dx²−y² − (dxz + dyz)/2 − dz² is +0.07, with z along the axis of Vzz; Pt4's d orbitals hold 8.96 electrons, and dxy + dx²−y² − (dxz + dyz)/2 − dz² is +0.07, with z along the axis of Vzz. These counts move charge from anions to cations, so they compare only between sites with like neighbours, and to about 0.03 electron. A positive imbalance makes Vzz more positive, but uneven p orbitals, which aren't counted, often outweigh it.", "The gradient at Pd, Pt1, Pt2, Pt3 and Pt4 is what is left of large parts that cancel. In our repeats of gradients over 0.3 × 10²¹ V/m² that passed our other checks, our DFT code's and VASP's sizes differed by over a quarter at 3 of 36 sites of Pd.", "At Pd and Ge, a coarser mesh of k-points may change the gradient by up to a quarter, or by 0.04 × 10²¹ V/m² where it is small.", "We haven't compared a gradient at Pt1, Pt2, Pt3 and Pt4 with measurement, so the known error doesn't cover it.", "Where the asymmetry is near 1, Vzz's sign and axis say little."]}, "run_times": {"this_property": ["Our DFT code, r²SCAN single point with electric field gradients (11 atoms, 1,280 k-points): 53 s on 16 vCPUs (Intel Xeon).", "Our DFT code, r²SCAN single point with electric field gradients on a coarser k-mesh as a check (11 atoms, 600 k-points): 64 s on 4 vCPUs (Intel Xeon).", "Our DFT code, r²SCAN single point (11 atoms, 600 k-points): 45 s on 16 vCPUs (Intel Xeon).", "Together these used 30 vCPU-minutes."]}}